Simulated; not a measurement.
{"formula": "LuPO4", "space_group": "I4_1/amd", "property": "relaxed structure and ground state", "method": {"name": "PBE", "program": "dft", "in_general": "The crystal is relaxed with density functional theory in a plane-wave PAW code, using PBE, a GGA functional, with spin. DFT starts from a learned potential's guess (PET-MAD or PET-OMat) where that lies near the starting structure, and from the starting structure too where the guess goes far. A few collinear magnetic orders are tried wherever a moment survives, and the relaxation keeps the starting symmetry unless such an order lowers it. All this is at 0 K, for perfectly ordered crystals, without zero-point energy, spin–orbit coupling, a Hubbard U or long-range dispersion forces."}, "structure": {"origin_choice": 2, "cell": {"a": 6.882, "c": 5.997}, "sites": [["Lu", "4a", 0, 0.75, 0.125], ["P", "4b", 0, 0.25, 0.375], ["O", "16h", 0, 0.0742, 0.212]], "relaxed_in": "PBE", "starting_structure": "a measured one from the Crystallography Open Database", "before_relaxation": {"space_group": "I4_1/amd", "origin_choice": 2, "cell": {"a": 6.79, "c": 5.956}, "sites": [["Lu", "4a", 0, 0.75, 0.125], ["P", "4b", 0, 0.25, 0.375], ["O", "16h", 0, 0.0723, 0.2163]]}}, "values": {"volume_Å3_per_atom": 11.84, "density_g_per_cm3": 6.31, "formation_energy_eV_per_atom": -2.96, "band_gap_eV": 5.83, "least_direct_gap_eV": 5.83, "magnetic_order": "none"}, "measured": ["Measured at 298 K: a = 6.790 Å and c = 5.956 Å (Patwe et al., American Mineralogist, 2009; COD 9013507). The relaxed volume is 3.4% larger. In the measured cell, the relaxed fractional coordinates put every atom within 0.03 Å of its measured place."], "notes_on_the_results": {"notes": ["Relaxed LuPO₄: space group I4_1/amd, 12 atoms in the primitive cell, 11.84 Å³ per atom, 6.31 g/cm³", "Neighbours: Lu has 8 O (4 at 2.29 and 4 at 2.36 Å) [distorted LuO₈ triangular dodecahedron]. P has 4 O at 1.56 Å. O has 1 P at 1.56 Å and 2 Lu at 2.29 and 2.36 Å. The shortest Lu–Lu distance is 3.75 Å.", "Formation energy: −2.960 eV per atom, from hcp Lu (space group P6_3/mmc), black P (space group Cmce; measured enthalpies usually start from red P or else from white P, which lies higher) and O₂ molecules.", "Magnetism: no moments survive from a start with parallel spins.", "Band gap (PBE): 5.83 eV, direct, at Γ."]}, "run_times": {"this_calculation": ["PBE single point, 2 runs (12 atoms): 5 s (4×4×4 k-mesh, spin-polarised) and 5 s (256 k-points) on 4 vCPUs (AMD EPYC).", "PBE relaxation (12 atoms, 4×4×4 k-mesh, 7 steps): 7 s on 4 vCPUs (AMD EPYC).", "PBE single point with band energies, 3 runs (12 atoms, 4×4×4 k-mesh): from 3 s (bands at 8 k-points) to 7 s (bands at 60 k-points) on 4 vCPUs (AMD EPYC), summing to 13 s.", "Together these used 2.0 vCPU-minutes."]}}